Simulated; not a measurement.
{"formula": "Sr2TbRuO6", "space_group": "P2_1/c", "property": "magnetic ordering temperature, exchange couplings and magnons", "method": {"name": "r²SCAN linear response, with a classical Monte Carlo", "program": "Our DFT code and UppASD 6.0.2", "known_error": "On insulators it came within a fifth of the measured ordering temperature for 10 of 16 in our first test, but within a quarter for only 3 of 11 in a second, where it gave 0.5 to 5 times the measured one."}, "notes": ["The spins are turned slightly, with all the electrons free to relax, and the energy is mapped on E = −Σ J e·e over pairs of unit vectors, so a positive J favours parallel spins.", "The response is on a k-mesh of 64 points, with 212 empty bands and a smearing of 0.05 eV.", "The model leaves out anisotropy, which can hold a collinear order against a small gain.", "The Curie–Weiss temperature is much rougher than an ordering temperature, and can have the wrong sign where couplings compete.", "A coupling's neighbours are the number of such pairs that an atom of its first site has, on average.", "With the same couplings, quantum spins S would have mean-field and Curie–Weiss temperatures (S + 1)/S times as large as these classical ones.", "An element's sites are numbered as they come in the structure.", "The remaining notes are on the crystal's structure and ground state.", "Tb is calculated as trivalent, with its 4f electrons held in the core, so their moment and levels are left out. Its PAW file is pslibrary's, regenerated with an added f projector that was set by agreement with VASP.", "Tb's filled 4f level can really lie above the anions' bands, and narrow the gap greatly.", "r²SCAN can choose the wrong magnetic order, or give one to a crystal that really has none."], "caution": "Some of these results are doubtful; see the notes after them.", "values": {"neel_temperature_without_4f_moments_K": null, "mean_field_temperature_without_4f_moments_K": null, "curie_weiss_temperature_without_4f_moments_K": -195, "model_keeps_the_order": false, "magnon_bandwidth_meV": null, "mean_spins_with_what_they_induce_μB": {"Ru": 2.92}, "chief_couplings": [{"pair": "Ru–Ru", "distance_Å": 5.78, "neighbours": 6, "spins": "67% opposed", "J_meV": -4.19}, {"pair": "Ru–Ru", "distance_Å": 5.81, "neighbours": 4, "spins": "opposed", "J_meV": -3.47}, {"pair": "Ru–Ru", "distance_Å": 5.83, "neighbours": 2, "spins": "parallel", "J_meV": -5.71}]}, "structure": {"cell": {"a": 5.777, "b": 5.828, "c": 9.99, "beta": 124.94}, "sites": [["Sr", "4e", 0.259, 0.0357, 0.7507], ["Tb", "2a", 0, 0, 0], ["Ru", "2d", 0.5, 0, 0.5], ["O", "4e", 0.1931, 0.019, 0.2677], ["O", "4e", 0.2703, 0.698, 0.0386], ["O", "4e", 0.3459, 0.23, 0.0408]], "relaxed_in": "r²SCAN", "starting_structure": "a measured one from the Crystallography Open Database"}, "measured": ["The measured magnetic order of its Tb atoms is antiferromagnetic, in a type I pattern, at 10 K, by neutron diffraction, on a powder (Doi et al., Journal of Materials Chemistry, 2000). The calculation holds the 4f electrons of Tb in the core, and so leaves out their moments.", "A real order can be non-collinear, or repeat over a longer distance than any of the few arrangements that are calculated."], "ground_state": {"method": "r²SCAN", "program": "our DFT code", "energy_above_hull_meV_per_atom": 0, "magnetic_order_without_4f_moments": "antiferromagnetic"}, "notes_on_the_results": {"notes": ["These values belong to the calculated collinear order, which may well not be the real one, and another order would have others. With no atom moved, an order that alternates from cell to cell lies 0.6 meV per Ru lower than the order that the search found.", "In this calculation it is an insulator. The moments on O2 (0.11 μB) and O3 (0.10 μB) count as induced, and not as spins. The 4f spins of Tb are left out, since those electrons are held in the core. So these results are for the other spins alone. In the real crystal the 4f spins couple to those, which can change the order, its temperature and its magnons, most where the other spins' own couplings are weak.", "All of one atom's couplings add up to: Ru +11.6 meV. In such a sum each counts as positive where it favours this order. The model fades them out between 7 and 14 Å, and each sum is of the faded ones, though the chief couplings are given whole. In the model, parallel spins lie 31 meV per spin above this order, with the structure held.", "Cooled in UppASD, the model ends in another collinear order, 4.1 meV per spin below this order. That gain is 41.4% of the cooled state's energy. In that state the Ru–Ru pairs at 5.78 Å that are opposed in this order have a mean cosine of 0.00, and the Ru–Ru pairs at 5.83 Å that are parallel in this order have a mean cosine of −1.00.", "In a classical Monte Carlo (UppASD) the cooled state orders at 34 K, against 77 K in mean field. Since that state isn't the collinear order that was calculated, neither of its temperatures is given as a value. Couplings from small turns may not hold so far from the calculated order, so they suggest only that turning some spins would lower it. In one direction the order has next to no stiffness, so the Monte Carlo's figure depends much on the shape of the sample that was simulated, and isn't given as a value.", "In our tests this response put near neighbours' couplings up to about 4 meV too far in favour of the order that it started from. With couplings as weak as these, that can decide whether the order is stable, and raise its temperature and its magnons' energies and speeds.", "The remaining notes are on the crystal's structure and ground state.", "Without a U, the gap in r²SCAN of a compound with moments on an open d shell can be several times too narrow.", "The ground state leaves out spin–orbit coupling, which is strong on Ru, and can change or remove the moments, and with them the order and any gap."]}, "run_times": {"this_property": ["Our DFT code, r²SCAN single point (20 atoms, 60 k-points, spin-polarised, light settings): 10 s on 16 vCPUs (AMD EPYC).", "Our DFT code, r²SCAN single point with exchange couplings (20 atoms, 64 k-points, spin-polarised): 3.1 min on 16 vCPUs (AMD EPYC).", "UppASD, classical Heisenberg Monte Carlo temperature scan with the model's ground state (2 spins and 78 couplings per cell, supercells of some thousands of spins): 51 s on 16 vCPUs (AMD EPYC).", "Together these used 66 vCPU-minutes."]}}